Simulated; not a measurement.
{"material": "amorphous In₅₀Si₃₀Zn₂₀ oxide", "nominal_atomic_percent": {"In": 19.61, "O": 60.78, "Si": 11.76, "Zn": 7.84}, "how_its_cells_were_made": "The learned potential PET-MAD-S 1.6 cooled 6 melts of about 102 atoms (starting temperature 3400 to 3900 K) at 74 to 86 K/ps, with its pressure corrected to DFT's, to 45% of their starting temperature, and then to 300 K in a few ps. VASP, in r²SCAN+rVV10 without spin, then relaxed each glass's atoms and volume at 0 K. Springs kept the hot anions from pairing. So fast a quench leaves more disorder than a real glass has, and the composition may really crystallise or unmix.", "cell": "Number 1 of 6. One cell's values scatter about the glass's.", "atoms_in_the_cell": {"In": 20, "O": 62, "Si": 12, "Zn": 8}, "structure": {"method": "A learned potential's quench, last relaxed in r²SCAN+rVV10 by our DFT code.", "cubic_cell_side_angstrom": 10.859, "positions_angstrom": {"In": [[9.12, 2.2, 0.06], [3.84, 10.18, 9.79], [4.05, 1.61, 1.75], [7.57, 4.98, 5.52], [5.02, 0.02, 4.57], [8.41, 10.51, 2.07], [1.23, 4.17, 0.74], [1.67, 0.31, 5.58], [7.17, 4.63, 1.12], [10.29, 3.02, 5.85], [10.81, 8.61, 4.89], [1.52, 2.52, 8.39], [7.3, 8.23, 10.0], [7.7, 8.76, 5.12], [2.82, 7.11, 10.38], [7.32, 1.59, 7.29], [9.66, 7.59, 1.55], [1.09, 9.41, 8.53], [4.31, 8.61, 6.97], [2.12, 6.58, 3.38]], "O": [[5.35, 3.39, 0.77], [10.3, 10.46, 9.22], [9.22, 1.92, 4.29], [7.55, 0.74, 0.44], [2.76, 1.74, 6.57], [2.56, 5.96, 1.44], [4.3, 6.81, 4.38], [10.75, 3.9, 2.34], [5.39, 1.74, 6.4], [6.94, 3.3, 4.34], [8.61, 5.71, 2.27], [9.58, 4.76, 4.62], [2.0, 0.27, 9.44], [2.75, 8.67, 2.71], [3.05, 8.52, 8.67], [2.73, 3.24, 1.89], [5.47, 8.08, 2.58], [0.98, 2.1, 4.51], [0.8, 4.06, 7.1], [1.27, 7.09, 5.17], [0.6, 2.57, 10.37], [10.62, 6.67, 8.03], [8.1, 2.85, 2.06], [4.68, 10.48, 2.5], [3.35, 6.42, 6.8], [5.61, 7.39, 8.41], [0.9, 10.21, 3.82], [3.72, 2.52, 8.65], [6.95, 6.8, 4.45], [5.64, 5.43, 2.52], [9.07, 9.13, 3.63], [8.1, 8.78, 0.99], [9.63, 6.55, 10.6], [10.11, 0.88, 1.43], [4.15, 5.62, 10.02], [9.26, 7.72, 5.98], [2.13, 0.2, 1.57], [5.31, 4.8, 5.77], [4.14, 1.89, 3.86], [8.16, 5.88, 7.35], [3.98, 8.7, 0.46], [2.83, 4.81, 4.67], [8.38, 4.01, 10.4], [4.81, 0.8, 0.06], [1.18, 5.4, 9.91], [6.15, 9.92, 9.74], [6.6, 6.33, 10.56], [8.97, 1.75, 8.86], [3.39, 9.89, 5.44], [0.92, 7.92, 10.02], [0.03, 6.44, 2.88], [0.61, 9.66, 6.56], [4.36, 10.79, 7.86], [8.59, 8.31, 8.46], [5.97, 9.45, 5.78], [0.09, 1.37, 7.21], [7.06, 0.73, 3.46], [8.64, 0.04, 6.94], [0.36, 9.01, 1.57], [6.05, 4.6, 8.62], [6.33, 1.69, 9.11], [8.3, 3.36, 6.78]], "Si": [[9.11, 7.17, 7.51], [4.25, 9.0, 2.04], [5.58, 6.01, 9.28], [4.1, 1.45, 7.44], [1.49, 9.79, 2.37], [3.96, 5.65, 5.54], [0.06, 6.57, 9.68], [7.81, 2.22, 3.52], [5.67, 6.73, 3.45], [9.91, 5.12, 3.06], [9.74, 0.56, 8.05], [6.32, 0.57, 10.28]], "Zn": [[2.47, 3.07, 3.9], [1.35, 5.81, 6.62], [10.7, 1.87, 2.97], [5.16, 3.24, 9.71], [5.14, 3.09, 4.94], [0.78, 0.59, 0.07], [4.14, 4.79, 1.32], [8.04, 4.32, 8.58]]}}, "density": {"method": "The volume that VASP's r²SCAN+rVV10 gave after the learned potential's quench.", "known_error": "It was 4% from the measured density (root mean square) in 45 oxide glasses and dense films.", "g_per_cm3": 5.38}, "thermal_conductivity": {"method": "Calculated by the harmonic theory of Allen and Feldman, in r²SCAN+rVV10 without spin, by our plane-wave PAW DFT code. That relaxed the cell's atoms again at its volume, to 0.003 eV/Å, and found its force constants by perturbation theory, at 500 eV and Γ. They were interpolated to 4×4×4 wavevectors, with the long-ranged forces of the Born charges. A mode's diffusivity sums its couplings to the others by the heat flux, and we gave that sum's delta function a Gaussian's standard deviation of 1.1 meV, which is four spacings of the lower half of the modes. The modes have Bose–Einstein statistics, and the structure is frozen at every temperature. Anharmonicity, the long free paths of sound waves, any electrons' heat and a film's interfaces are left out.", "known_error": "It usually reads low, and it failed its check on films. For about 55 bulk oxide glasses at room temperature, it gave a median 0.8 of the measured value, and 0.65 to 1.1 for eight in ten. About a quarter of those were measured as diffusivities, which we multiplied by our own heat capacities. For 19 oxide and nitride films the median was 0.8 too, but that range was 0.5 to 1.6, and it predicted the changes between one laboratory's films no better than assuming none. In–Zn and In–Ga–Zn oxides read 0.45 to 0.75, and no oxide of Hf or Zr could be checked. Other temperatures are nearly unchecked, and the cold values can be much lower still, as Si₃N₄'s was at 100 K.", "cautions": ["Some of these results are doubtful; see the notes after them."], "at_300_k_w_per_m_k": 0.642, "along_x_y_and_z_at_300_k_w_per_m_k": [0.671, 0.617, 0.636], "by_temperature_w_per_m_k": {"100 K": 0.387, "150 K": 0.492, "200 K": 0.561, "250 K": 0.608, "300 K": 0.642, "400 K": 0.684, "500 K": 0.709, "600 K": 0.724}, "notes_on_the_results": {"cautions": ["In this cell, some interpolated modes away from Γ are imaginary, and are left out."]}}, "dielectric_response": {"method": "Perturbation theory in r²SCAN+rVV10 by our DFT code, on a shifted 2×2×2 mesh, with the ions' part from the harmonic modes at Γ. One soft mode can dominate that part in a cell.", "known_error": "These weren't themselves checked against measurements. In 356 oxide cells both constants were a median 2% above those of a method in VASP, whose static constant erred by about 25% against measured oxides. That one was 1.6 to 1.8 times too high for five of nine films with much La or Zr, and only 0.4 to 0.6 of the four highest measured constants, those of Nb₂O₅, SrTa₂O₆, LaLuO₃ and a bismuth borate.", "electronic_dielectric_constant": 3.62, "static_dielectric_constant": 14.7, "mean_born_charges_e": {"In": 3.27, "O": -1.94, "Si": 3.17, "Zn": 2.11}}, "run_times": ["r²SCAN+rVV10 relaxation, perturbation theory with a field and Allen–Feldman sums in our DFT code (102 atoms): 561 s on 16 vCPUs (AMD EPYC)."]}